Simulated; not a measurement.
{"material": "amorphous SiO₂/largely crystalline HfO₂ with an oxide layer of 50% Ge and 50% Nb", "family": "dipole layers between amorphous silica and largely crystalline hafnia", "design": {"dopant": "Nb", "codopant": "Ge", "share": 50}, "added_cations_1e14_per_cm2": {"Ge": 3.63, "Nb": 3.63}, "method": "Learned potentials made this structure. NEP89 quenched the two films, and PET-MAD relaxed them, and then, with every mass set to 25 u, melted the middle of the stack at 5000 K, held it at 3200 K for 4.5 ps, cooled it to 1400 K in 9 ps and then to 100 K, and relaxed it. r²SCAN at 500 eV (PAW, Γ point, dipole correction) then relaxed it for up to 12 steps, towards 0.12 eV/Å. Atoms tagged 0 stayed where the potentials put them, and those tagged 2 moved as one body. The undoped stacks' and crystalline oxides' values were calculated beforehand in the DFT code, with the same PAW files. A threshold shift is the vacuum step of a blank, which is the same stack with a layer of HfO₂, less this stack's.", "check_against_measurements": "This method missed its check: for six elements, differences between mean shifts were 0.32 V off, where 0.25 was allowed and predicting no change gives 0.44. That supports a large change's direction, and not its size. The other quantities are unchecked. No measured shift was compared for Ge. No measured shift was compared for Nb.", "limits": "There is no silicon channel, gate metal or fixed charge, and the layer was put at the interface by hand. The potentials have no explicit long-range electrostatics. PET-MAD's energies favour large dipoles more than r²SCAN's do, so it probably exaggerates differences between layers. The slab's free faces can set its gap. The melt's height is fixed by an assumed volume for each oxide, which the added thickness mostly repeats.", "note": "This is one small glass. Its step scatters from glass to glass by 0.6 to 1.2 V, depending on the layer, so only the mean of many is a prediction. A state's shares are as the DFT code divides it among the atoms, and another division would give other shares.", "zero_of_the_shifts": "The blank only adds HfO₂ to HfO₂, which should shift nothing, yet its vacuum step lies 0.26 ± 0.05 V from that of the stack with no layer, for an unknown cause. So the zero of these shifts is unsure by about that much, and those from the blank were mostly more negative than the measured ones. This layer's mean shift is negative from the blank and positive from the stack with no layer, so the calculation doesn't show which way it moves a threshold.", "threshold_shift_of_all_cells_V": {"mean": -0.135, "standard_error": 0.064, "cells": 125, "mean_from_the_stack_with_no_layer": 0.124}, "r2SCAN": {"vacuum_step_hafnia_less_silica_eV": -1.456, "slab_gap_eV": 3.791, "highest_filled_state_shares": {"O": 0.95, "Si": 0.0, "Hf": 0.05, "Nb": 0.0, "Ge": 0.0}, "lowest_empty_state_shares": {"O": 0.32, "Si": 0.01, "Hf": 0.03, "Nb": 0.61, "Ge": 0.02}, "threshold_shift_V": 0.19, "largest_force_left_eV_per_angstrom": 0.069, "dopants": {"Ge": {"effective_coordination_number": 4.15, "oxygen_bond_angstrom": 1.752, "share_of_its_oxygens_on_Si": 0.5, "share_of_its_oxygens_on_Hf": 0.38}, "Nb": {"effective_coordination_number": 4.32, "oxygen_bond_angstrom": 1.896, "share_of_its_oxygens_on_Si": 0.33, "share_of_its_oxygens_on_Hf": 0.56}}, "Si_O_Si_bridges": 40, "oxygens_on_one_Si": 16, "O_O_bonds": 0}, "structure_from_the_learned_potentials": {"cell_angstrom": [10.5, 10.5, 29.0], "elements": "O O Si O O O O O O Si Si O Si Si Si O O O Si O O O Si O O O Si Si O O Si O O O Si O Si O O Si O O O O O Si O Si O Si Si O O Si Si Si O O O O O Si O O O O Si Si O O O O Hf O O Hf Hf O O Hf O O O Hf O O O O O O O O O Hf O O O Hf Hf O O Hf O Hf O O Hf O Hf O Hf O O O Hf O Hf Hf O O O O O Hf Hf O Hf Hf Hf Hf O O O O O O Hf O O O O Hf O O O O O Nb O O Nb O O O O Ge O O Ge O O O Ge Nb O Nb O Ge O O", "tags": "01111011100000101111101111100001011011100010001001100011011011101101010121122121111122211211222211222111122221212111122222112112111111221122222211111111111111111111111111", "positions_angstrom": [[4.499, 5.243, 7.849], [1.789, 2.429, 9.613], [2.57, 4.797, 11.522], [6.557, 9.768, 13.517], [3.839, 5.399, 12.322], [5.368, 9.921, 7.679], [6.492, 5.394, 12.365], [9.141, 0.328, 9.522], [8.541, 6.132, 10.915], [0.792, 3.009, 8.5], [7.914, 2.068, 6.225], [8.447, 5.785, 8.358], [2.76, 0.124, 5.485], [0.438, 2.083, 5.715], [8.599, 6.942, 9.509], [2.792, 8.955, 5.071], [1.37, 5.854, 11.81], [7.582, 8.283, 9.428], [1.599, 7.265, 12.601], [5.172, 6.286, 10.288], [9.88, 8.045, 9.634], [0.823, 3.657, 5.33], [5.166, 6.23, 11.935], [5.928, 1.135, 9.688], [8.548, 9.587, 11.549], [7.828, 2.44, 10.759], [1.457, 2.055, 11.171], [3.788, 9.513, 7.872], [1.086, 4.467, 7.781], [6.609, 2.054, 5.22], [2.963, 7.455, 5.902], [3.081, 4.746, 9.975], [4.731, 3.863, 5.595], [5.578, 2.343, 12.128], [4.604, 4.989, 9.446], [4.02, 1.155, 5.066], [5.512, 2.569, 13.748], [9.229, 9.58, 14.252], [5.156, 7.647, 12.705], [8.201, 5.135, 6.902], [9.337, 1.757, 5.472], [6.716, 5.608, 6.332], [10.349, 1.882, 11.386], [8.079, 3.522, 6.929], [2.84, 0.066, 7.104], [6.01, 0.874, 8.095], [5.578, 3.731, 9.852], [5.057, 2.26, 5.753], [9.622, 5.495, 6.131], [9.228, 1.852, 10.2], [6.205, 2.444, 10.637], [3.342, 8.028, 7.379], [1.396, 0.926, 5.025], [5.08, 5.308, 6.32], [10.408, 8.498, 14.588], [8.034, 5.901, 12.438], [7.493, 1.018, 7.416], [2.337, 8.26, 11.56], [4.653, 3.906, 14.105], [1.676, 6.366, 5.919], [2.071, 0.625, 11.535], [5.062, 9.18, 13.279], [9.792, 2.956, 9.146], [4.261, 6.503, 5.522], [3.442, 9.667, 9.439], [8.001, 7.304, 13.254], [0.707, 5.04, 6.268], [8.812, 9.292, 9.988], [0.707, 1.94, 7.297], [2.086, 3.314, 11.997], [5.08, 1.998, 7.365], [4.467, 10.053, 12.06], [9.086, 4.662, 22.436], [5.564, 10.242, 20.264], [8.082, 7.208, 18.117], [3.834, 2.075, 23.542], [7.334, 2.076, 23.544], [4.098, 1.667, 17.928], [5.584, 6.024, 23.917], [0.311, 1.053, 16.28], [10.496, 8.057, 18.661], [5.57, 4.886, 20.361], [2.21, 7.265, 17.317], [7.315, 0.969, 19.834], [0.33, 8.798, 22.16], [9.087, 3.22, 23.966], [3.834, 8.797, 22.157], [5.442, 3.66, 16.628], [7.349, 2.312, 18.327], [3.838, 6.076, 21.958], [2.15, 2.272, 19.717], [4.367, 6.447, 15.837], [7.329, 8.796, 22.159], [9.079, 9.91, 22.444], [7.332, 6.078, 21.958], [9.08, 0.776, 23.916], [5.461, 7.302, 19.555], [0.301, 6.326, 19.901], [5.582, 9.914, 22.446], [7.339, 3.547, 22.15], [2.083, 3.217, 23.96], [0.454, 1.132, 19.739], [5.552, 2.216, 20.13], [3.846, 6.224, 19.88], [2.216, 10.193, 20.178], [0.335, 6.078, 21.957], [5.587, 4.664, 22.435], [5.583, 0.779, 23.923], [0.331, 7.321, 23.547], [9.205, 10.135, 20.274], [3.833, 7.322, 23.546], [4.225, 9.311, 14.672], [9.078, 8.466, 23.971], [7.239, 4.831, 18.459], [9.014, 3.69, 18.552], [8.854, 7.467, 20.441], [7.161, 6.292, 19.856], [0.333, 2.074, 23.54], [2.082, 6.022, 23.913], [3.837, 3.546, 22.148], [2.083, 0.775, 23.913], [0.33, 0.827, 21.957], [3.374, 9.57, 17.159], [5.67, 3.57, 18.629], [7.329, 7.321, 23.548], [8.909, 0.453, 16.425], [1.936, 3.849, 18.378], [2.082, 9.909, 22.441], [3.003, 7.945, 15.652], [1.886, 8.844, 18.465], [7.211, 5.581, 15.323], [9.102, 4.926, 20.268], [1.989, 4.95, 20.271], [3.85, 4.736, 18.467], [3.84, 0.827, 21.959], [2.082, 8.465, 23.969], [3.962, 0.946, 19.867], [0.656, 10.488, 18.077], [7.33, 0.827, 21.96], [0.335, 3.547, 22.146], [5.58, 8.468, 23.975], [2.086, 4.661, 22.435], [9.083, 6.024, 23.915], [5.585, 3.222, 23.961], [8.923, 4.812, 13.269], [9.982, 2.414, 14.875], [7.262, 8.496, 15.899], [4.054, 0.677, 16.225], [0.202, 7.926, 13.083], [7.055, 2.717, 14.319], [8.093, 6.84, 16.2], [4.708, 1.424, 14.549], [9.796, 7.258, 15.504], [0.271, 2.465, 17.848], [2.282, 1.208, 15.859], [8.06, 9.035, 13.092], [7.655, 9.786, 18.455], [2.357, 7.062, 14.009], [7.462, 10.084, 16.662], [5.94, 0.316, 16.612], [0.275, 4.997, 18.383], [1.061, 9.261, 15.415], [3.058, 9.767, 11.103], [8.63, 3.661, 14.795], [8.966, 4.25, 16.521], [4.145, 4.61, 15.78], [2.184, 7.458, 19.956], [8.918, 8.687, 19.171], [2.482, 4.027, 16.393], [9.205, 2.151, 19.959]]}, "structure_after_r2SCAN": {"cell_angstrom": [10.5, 10.5, 29.0], "elements": "O O Si O O O O O O Si Si O Si Si Si O O O Si O O O Si O O O Si Si O O Si O O O Si O Si O O Si O O O O O Si O Si O Si Si O O Si Si Si O O O O O Si O O O O Si Si O O O O Hf O O Hf Hf O O Hf O O O Hf O O O O O O O O O Hf O O O Hf Hf O O Hf O Hf O O Hf O Hf O Hf O O O Hf O Hf Hf O O O O O Hf Hf O Hf Hf Hf Hf O O O O O O Hf O O O O Hf O O O O O Nb O O Nb O O O O Ge O O Ge O O O Ge Nb O Nb O Ge O O", "tags": "01111011100000101111101111100001011011100010001001100011011011101101010121122121111122211211222211222111122221212111122222112112111111221122222211111111111111111111111111", "positions_angstrom": [[4.499, 5.243, 7.849], [1.808, 2.391, 9.587], [2.764, 4.647, 11.522], [6.808, 9.58, 13.436], [4.07, 5.219, 12.288], [5.368, 9.921, 7.679], [6.715, 5.244, 12.236], [9.17, 0.282, 9.537], [8.826, 6.022, 10.867], [0.792, 3.009, 8.5], [7.914, 2.068, 6.225], [8.447, 5.785, 8.358], [2.76, 0.124, 5.485], [0.438, 2.083, 5.715], [8.705, 6.904, 9.511], [2.792, 8.955, 5.071], [1.59, 5.725, 11.802], [7.66, 8.22, 9.645], [1.84, 7.118, 12.597], [5.297, 6.213, 10.247], [9.971, 8.018, 9.468], [0.823, 3.657, 5.33], [5.37, 6.085, 11.883], [5.965, 1.096, 9.687], [8.969, 9.461, 11.613], [7.905, 2.356, 10.804], [1.562, 1.967, 11.147], [3.788, 9.513, 7.872], [1.086, 4.467, 7.781], [6.609, 2.054, 5.22], [2.963, 7.455, 5.902], [3.222, 4.605, 9.967], [4.731, 3.863, 5.595], [5.626, 2.276, 12.081], [4.714, 4.921, 9.417], [4.02, 1.155, 5.066], [5.672, 2.435, 13.7], [9.461, 9.309, 14.307], [5.37, 7.488, 12.675], [8.201, 5.135, 6.902], [9.337, 1.757, 5.472], [6.716, 5.608, 6.332], [10.454, 1.797, 11.38], [8.079, 3.522, 6.929], [2.84, 0.066, 7.104], [6.01, 0.874, 8.095], [5.731, 3.686, 9.787], [5.057, 2.26, 5.753], [9.622, 5.495, 6.131], [9.303, 1.796, 10.223], [6.294, 2.4, 10.615], [3.342, 8.028, 7.379], [1.396, 0.926, 5.025], [5.08, 5.308, 6.32], [10.626, 8.206, 14.622], [8.264, 5.722, 12.355], [7.493, 1.018, 7.416], [2.528, 8.16, 11.573], [4.814, 3.753, 14.112], [1.676, 6.366, 5.919], [2.205, 0.547, 11.525], [5.295, 9.022, 13.223], [9.81, 2.932, 9.172], [4.261, 6.503, 5.522], [3.466, 9.645, 9.44], [8.23, 7.106, 13.196], [0.707, 5.04, 6.268], [8.954, 9.235, 10.015], [0.707, 1.94, 7.297], [2.242, 3.181, 11.993], [5.08, 1.998, 7.365], [4.649, 9.917, 12.045], [9.312, 4.281, 22.31], [5.779, 9.86, 20.14], [8.298, 6.839, 18.042], [4.061, 1.694, 23.415], [7.561, 1.695, 23.417], [4.366, 1.435, 17.83], [5.81, 5.643, 23.79], [0.495, 0.748, 16.203], [10.71, 7.715, 18.534], [5.764, 4.513, 20.232], [2.517, 6.948, 17.268], [7.541, 0.608, 19.716], [0.557, 8.417, 22.034], [9.314, 2.838, 23.839], [4.06, 8.416, 22.031], [5.713, 3.371, 16.524], [7.568, 1.964, 18.219], [4.065, 5.695, 21.832], [2.38, 1.909, 19.581], [4.667, 6.221, 15.819], [7.555, 8.415, 22.032], [9.305, 9.529, 22.317], [7.559, 5.696, 21.832], [9.306, 0.395, 23.79], [5.688, 6.948, 19.465], [0.533, 5.991, 19.788], [5.808, 9.533, 22.32], [7.565, 3.166, 22.024], [2.31, 2.836, 23.833], [0.674, 0.796, 19.655], [5.773, 1.83, 20.032], [4.059, 5.89, 19.745], [2.435, 9.831, 20.085], [0.561, 5.697, 21.83], [5.813, 4.283, 22.308], [5.81, 0.398, 23.796], [0.558, 6.94, 23.42], [9.435, 9.763, 20.159], [4.059, 6.941, 23.42], [4.47, 9.138, 14.632], [9.305, 8.084, 23.844], [7.448, 4.472, 18.353], [9.231, 3.367, 18.434], [9.093, 7.095, 20.349], [7.378, 5.925, 19.746], [0.559, 1.693, 23.414], [2.309, 5.641, 23.786], [4.063, 3.165, 22.022], [2.309, 0.394, 23.787], [0.557, 0.446, 21.83], [3.615, 9.319, 17.156], [5.88, 3.187, 18.52], [7.556, 6.94, 23.421], [9.124, 0.096, 16.438], [2.156, 3.506, 18.256], [2.309, 9.528, 22.315], [3.317, 7.702, 15.632], [2.086, 8.53, 18.372], [7.414, 5.27, 15.126], [9.325, 4.553, 20.147], [2.243, 4.588, 20.14], [4.085, 4.437, 18.28], [4.067, 0.446, 21.833], [2.309, 8.084, 23.843], [4.197, 0.556, 19.734], [0.876, 10.185, 17.997], [7.556, 0.446, 21.833], [0.561, 3.166, 22.02], [5.806, 8.087, 23.849], [2.313, 4.28, 22.308], [9.309, 5.643, 23.788], [5.812, 2.84, 23.835], [9.138, 4.586, 13.147], [10.096, 2.164, 14.867], [7.527, 8.115, 15.843], [4.284, 0.431, 16.133], [0.433, 7.711, 13.104], [7.241, 2.538, 14.188], [8.33, 6.422, 16.123], [4.925, 1.256, 14.512], [10.023, 6.919, 15.458], [0.474, 2.162, 17.732], [2.486, 0.854, 15.776], [8.33, 8.835, 13.077], [7.836, 9.402, 18.386], [2.648, 6.892, 13.972], [7.673, 9.706, 16.596], [6.156, -0.048, 16.536], [0.511, 4.672, 18.28], [1.28, 8.942, 15.472], [3.201, 9.688, 11.126], [8.809, 3.469, 14.687], [9.173, 4.138, 16.418], [4.363, 4.384, 15.826], [2.382, 7.114, 19.869], [9.128, 8.312, 19.068], [2.671, 3.73, 16.287], [9.422, 1.798, 19.838]]}, "run_times": ["melt and quench of 2 cells with the learned potential PET-MAD, 64 runs (170 atoms): 2,487 to 5,472 s each on 4 vCPUs (AMD EPYC, Intel Xeon).", "r²SCAN relaxation, 128 runs (170 atoms): 121 to 1,749 s each on 16 vCPUs (AMD EPYC, Intel Xeon).", "HSE06 single point, 4 runs (170 atoms): 461 to 986 s each on 16 vCPUs (AMD EPYC, Intel Xeon)."]}